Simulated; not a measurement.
{"formula": "LiRhPdIn", "space_group": "F-43m", "property": "optical response and colour of a metal", "method": {"name": "r²SCAN", "program": "dft", "known_error": "In our tests on 21 metals, its reflectance near 633 nm missed the measured one by 4 percentage points in the median, but by 19 to 28 in copper, TiN and AuAl₂, and in an earlier test by 38 in VN."}, "notes": ["The spectrum is that of independent particles, without local fields or spin–orbit coupling. The free electrons' damping isn't calculated, but taken as 0.1 eV. The transitions between bands are smeared by 0.1 eV, and their lifetimes, which would smooth peaks and dips, are left out.", "A reflectance is a flat surface's at normal incidence, and the colour is that of its mirror reflection in daylight. They and ε are means over polarisations. The film is free-standing and has that mean ε, and the sunlight is AM1.5G. The sphere is far smaller than the wavelength, and a value for a range is a mean over photon energy.", "The lowest plasmon is taken as the first energy at which ε₁ rises through zero with an ε₂ under 2, or under 5 if that zero is sharp."], "structure": {"cell": {"a": 6.218}, "sites": [["Li", "4a", 0, 0, 0], ["Rh", "4c", 0.25, 0.25, 0.25], ["Pd", "4d", 0.75, 0.75, 0.75], ["In", "4b", 0.5, 0.5, 0.5]], "relaxed_in": "r²SCAN", "starting_structure": "a calculated one from the Open Quantum Materials Database"}, "values": {"unscreened_plasma_energy_of_free_electrons_eV": 5.4, "lowest_plasmon_eV": null, "interband_onset_eV": null, "reflectance_percent": {"450 nm": 53, "550 nm": 59, "633 nm": 60, "650 nm": 60}, "permittivity_at_633_nm": {"ε1": -6.1, "ε2": 20}, "interband_ε2": {"0.5 eV": 17, "0.75 eV": 21, "1 eV": 27, "1.25 eV": 28, "1.5 eV": 24, "2 eV": 19, "3 eV": 10, "5 eV": 4.2}, "plasmonic_quality_−ε1/ε2_at_633_nm": 0.31, "colour_CIELAB": {"L*": 81, "a*": 1, "b*": 5, "C*": 5}, "sunlight_absorbed_by_an_opaque_piece_percent": 39, "daylight_through_a_10_nm_film_percent": 27, "absorption_of_a_small_sphere_in_water_um2_per_um3": {"400 to 700 nm": 20, "700 to 1350 nm": 5.5}, "mean_interband_ε2_from_800_to_2500_nm": 24}, "ground_state": {"method": "r²SCAN", "program": "dft", "energy_above_hull_meV_per_atom": 0, "magnetic_order": "none"}, "notes_on_the_results": {"notes": ["The mean ε₁ first rises through zero at 6.26 eV, but with an ε₂ of 2.9 that is too damped to count as a plasmon. With such a loss a zero counts only if its width is under a fifth of its energy, and this one's width is 3.65 eV. The mean ε has no plasmon up to 24 eV.", "Up to 8 eV, the mean ε₂ of the transitions between bands has a local peak of 29 at 1.2 eV. It is already over 1 at 0.3 eV, the lowest energy that is looked at, so no onset is given.", "The absorption of a small sphere of it in water has no strong, clear peak between 0.5 and 5 eV, but rises to 98 μm² per μm³ by 5 eV. The sphere's plasmon needs ε₁ near −3.5 and a small ε₂."]}, "run_times": {"this_property": ["r²SCAN single point with independent-particle optics (4 atoms, 1,024 k-points, 57 bands, k·p interpolation between the k-points): 26 s on 4 vCPUs (Intel Xeon)."]}}